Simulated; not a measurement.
{"formula": "Ti4VMn5", "space_group": "P4/mmm", "property": "Bader charges", "method": {"name": "r²SCAN, with Bader's analysis of the density", "program": "our DFT code", "known_error": "In our tests on over 100 crystals, our DFT code's and VASP's mean charges of an element differed by 0.01 e in the median, and by about 0.3 e at most, in perchlorates, where our DFT code's match a calculation with all the electrons."}, "notes": ["Sites are numbered by element in the order of the structure's list, and are given only where an element's atoms differ by 0.05 e or more.", "A Bader charge is not an oxidation state: in a salt it's usually smaller, and in an alloy it also counts how the atoms share the space.", "Our own script averages the atoms' charges, and gives any maximum of the density on a bond between two like atoms of a non-metal or metalloid to those atoms.", "Electrons between the atoms, as in an electride, count as an atom's unless the density has a maximum there.", "The remaining notes are on the crystal's structure and ground state.", "r²SCAN can give a metal moments that are too large, or that the real one lacks, and can choose the wrong order."], "structure": {"cell": {"a": 3.008, "c": 15.14}, "sites": [["Ti", "2g", 0, 0, 0.2019], ["Ti", "2g", 0, 0, 0.3951], ["V", "1a", 0, 0, 0], ["Mn", "1d", 0.5, 0.5, 0.5], ["Mn", "2h", 0.5, 0.5, 0.0945], ["Mn", "2h", 0.5, 0.5, 0.2987]], "relaxed_in": "r²SCAN", "starting_structure": "a calculated one from the Alexandria database"}, "values": {"mean_charges_e": {"Ti": 1.1, "V": 0.58, "Mn": -1.0}, "charges_of_unlike_sites_e": {"Mn1": -0.99, "Mn2": -0.78, "Mn3": -1.21}, "mean_basin_volumes_Å3": {"Ti": 10.5, "V": 11.7, "Mn": 16.6}}, "ground_state": {"method": "r²SCAN", "program": "our DFT code", "energy_above_hull_meV_per_atom": 1, "magnetic_order": "ferrimagnetic"}, "run_times": {"this_property": ["Our DFT code, r²SCAN single point with Bader charges (10 atoms, 676 k-points, spin-polarised): 25 s on 16 vCPUs (AMD EPYC)."]}}